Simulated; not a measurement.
{"formula": "SrV2(P2O7)2", "space_group": "P-1", "property": "electronic permittivity and Born charges", "method": {"name": "HSE06 perturbation theory, with the ions held, on the structure from r²SCAN+U (U = 1 eV on V), in its magnetic order", "program": "dft", "known_error": "In our tests of HSE06 on 15 magnetic insulators, beside four in which it gave no value or didn't finish, the electronic permittivity was typically 6% from the measured one, and no crystal's mean error was much over 10%, except in two compounds of Eu, whose values were 20 and 51% too high."}, "notes": ["The indices and the reflectance, at normal incidence, hold well below the gap and above the vibrations, and the polarisability is by Clausius and Mossotti's relation. A single permittivity is a mean over directions, and the single index and the reflectance follow from the mean electronic permittivity. The principal indices are listed lowest first, and the birefringence is their spread.", "Tensors have x along a and y in the plane of a and b, and a Born tensor is that of the atom at its site's listed position, with a row for each direction of the field. An element's sites are numbered in the structure's order.", "The structure's stability wasn't tested in HSE06.", "The remaining notes are on the crystal's structure and ground state.", "In our tests on oxides, the gap in r²SCAN with a U missed measured ones by 0.5 eV on average, and was about as often too wide as too narrow.", "r²SCAN+U can choose the wrong magnetic order, or give one to a crystal that really has none."], "caution": "The crystal's structure or ground state is in some doubt; see the notes after the results.", "values": {"electronic_permittivity": 2.9, "refractive_index": 1.7, "principal_refractive_indices": [1.68, 1.692, 1.736], "birefringence": 0.056, "reflectance_below_the_gap": 0.068, "electronic_polarisability_Å3_per_formula_unit": 24.0, "electronic_permittivity_tensor": [[2.96, -0.01, -0.08], [-0.01, 2.86, 0], [-0.08, 0, 2.87]], "born_charges_e": [{"site": "Sr", "mean": 2.57, "tensor": [[2.17, -0.08, -0.25], [0.02, 2.94, -0.08], [-0.04, -0.13, 2.6]]}, {"site": "V1", "mean": 3.94, "tensor": [[4.05, -0.46, -0.11], [0.05, 4.06, -0.11], [-0.92, 0.04, 3.72]]}, {"site": "V2", "mean": 3.57, "tensor": [[4.23, 0.03, -0.82], [-0.09, 2.86, -0.22], [0.21, -0.05, 3.63]]}, {"site": "P1", "mean": 4.03, "tensor": [[4.13, 0.34, 0.17], [-0.14, 4.16, -0.25], [-0.36, -0.65, 3.8]]}, {"site": "P2", "mean": 3.85, "tensor": [[4.09, -0.12, -0.24], [-0.12, 3.8, 0.63], [0.03, 0.73, 3.65]]}, {"site": "O1", "mean": -1.92, "tensor": [[-1.17, -0.35, 0.18], [-0.34, -2.58, 1.15], [0.32, 1.21, -2.01]]}, {"site": "O2", "mean": -1.89, "tensor": [[-2.17, 0.24, -0.8], [0.27, -1.59, 0.05], [-0.79, 0.09, -1.9]]}, {"site": "O3", "mean": -1.81, "tensor": [[-2.19, -0.7, -0.2], [-0.78, -1.52, -0.24], [-0.26, -0.27, -1.7]]}, {"site": "O4", "mean": -1.81, "tensor": [[-1.37, 0.77, 0.07], [0.82, -2.84, -0.26], [0.19, -0.41, -1.21]]}, {"site": "O5", "mean": -1.86, "tensor": [[-2.65, -0.54, 0.95], [-0.37, -1.18, 0.32], [0.94, 0.41, -1.74]]}, {"site": "O6", "mean": -1.87, "tensor": [[-2.36, 0.78, 0.97], [0.82, -1.55, -0.71], [0.9, -0.58, -1.71]]}, {"site": "O7", "mean": -1.76, "tensor": [[-1.52, -0.17, -0.5], [-0.16, -1.63, -0.47], [-0.6, -0.46, -2.14]]}]}, "structure": {"cell": {"a": 4.815, "b": 7.141, "c": 7.882, "alpha": 89.67, "beta": 87.43, "gamma": 73.3}, "sites": [["Sr", "1a", 0, 0, 0], ["V", "1b", 0, 0, 0.5], ["V", "1e", 0.5, 0.5, 0], ["P", "2i", 0.0283, 0.384, 0.2472], ["P", "2i", 0.382, 0.2266, 0.7039], ["O", "2i", 0.085, 0.2012, 0.3507], ["O", "2i", 0.1202, 0.6482, 0.9152], ["O", "2i", 0.1773, 0.0977, 0.7096], ["O", "2i", 0.1976, 0.4432, 0.6507], ["O", "2i", 0.301, 0.4426, 0.2073], ["O", "2i", 0.3824, 0.8276, 0.4332], ["O", "2i", 0.4884, 0.237, 0.8841]], "relaxed_in": "r²SCAN+U (U = 1 eV on V)", "starting_structure": "a calculated one from the Materials Project"}, "ground_state": {"method": "r²SCAN+U", "program": "dft", "energy_above_hull_meV_per_atom": 0, "magnetic_order": "ferromagnetic", "kind_of_order_is_decided_in_this_method": false}, "notes_on_the_results": {"notes": ["The remaining notes are on the crystal's structure and ground state.", "The magnetic order is undecided, since the lowest states are too close to rank with confidence.", "The gap depends on the order: in r²SCAN+U and on the same k-points, another state, with opposed spins and no net moment, has a gap that is 0.07 eV wider."]}, "run_times": {"this_property": ["HSE06 single point (21 atoms, 24 k-points, spin-polarised): 5.9 min on 16 vCPUs (AMD EPYC).", "HSE06 DFPT permittivity and Born charges with their ground state (21 atoms, 24 k-points, spin-polarised): 14 min on 32 vCPUs (AMD EPYC).", "Together these used 9.1 vCPU-hours."]}}